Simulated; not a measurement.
{"formula": "LiNbO3", "space_group": "Amm2", "property": "relaxed structure and formation energy", "method": {"name": "r²SCAN", "program": "dft", "known_error": "On oxides and halides in our tests, it missed measured formation enthalpies by 0.07 eV per atom and volumes by 1% on average. Its competing phases and elements may have used any of our builds. Put on one zero, their energies agreed within 0.13 meV per atom in nine of ten, but about one magnetic run in fifty ended in another state."}, "notes": ["A learned potential took the relaxation's first steps, and DFT finished it. No distortion of lower symmetry was looked for, except any that an order of spins or orbitals brings, so the crystal may be unstable against one.", "The hull is built from a list of measured and predicted phases of these elements, in the same method. Most of those were relaxed by a learned potential and then loosely by DFT, which in a few left the potential's cell as it was.", "In our tests the cohesive energies of 22 transition metals missed by 0.4 eV per atom on average, and a compound carries its elements' errors in proportion.", "A label such as Li1 counts that element's sites, in the structure's order.", "The formation energy is relative to bcc Li, bcc Nb and O₂ molecules.", "The gap in r²SCAN is typically 20 to 30% too narrow, by our tests."], "values": {"formation_energy_eV_per_atom": -2.715, "energy_above_hull_meV_per_atom": 81, "cohesive_energy_eV_per_atom": 6.02, "band_gap_eV": 2.53, "gap_is_direct": false, "least_direct_gap_eV": 2.96, "density_g_per_cm3": 4.1, "volume_Å3_per_atom": 11.97, "magnetic_order": "none", "dimensions_of_bonding": 3, "is_polar": true, "nearest_neighbours_Å": {"Nb–O": 1.79, "Li–O": 2.02}, "neighbours": {"Li1": "8 O (2 at 2.14, 2 at 2.38 and 4 at 2.63 Å)", "Li2": "4 O (2 at 2.02 and 2 at 2.10 Å) [LiO₄, all to one side, with angles of 83, 129 and 147°]", "Nb": "6 O (5 at 1.79 to 2.00 and 1 at 2.32 Å) [NbO₆ octahedron, uneven bonds, angles 79 to 101°]", "O1": "2 Nb at 1.97 Å (176° apart) and 2 Li at 2.38 Å", "O2 and O3": "2 Nb at 1.98 to 2.00 Å and 2 Li at 2.02 to 2.14 Å", "O4": "2 Nb at 1.79 and 2.32 Å (155° apart) and 2 Li at 2.63 Å"}, "shortest_distances_of_other_pairs_Å": {"Li–Nb": 2.98, "Nb–Nb": 3.74, "Li–Li": 3.83}, "lowest_mixture_of_other_formulas": [{"formula": "LiNb3O8", "space_group": "P2_1/c", "share_of_atoms": 0.6, "formation_energy_eV_per_atom": -2.864, "structure_is_from": "the Materials Project"}, {"formula": "Li3NbO4", "space_group": "I-43m", "share_of_atoms": 0.4, "formation_energy_eV_per_atom": -2.628, "structure_is_from": "the Materials Project"}], "energy_above_that_mixture_meV_per_atom": 55}, "measured": ["Measured on LiNbO3 (trigonal, R3c): band gap 4.0 eV.", "Measured on LiNbO3 (R3c): band gap 4.0 eV (approximate).", "Measured on LiNbO3 (R3c): density 4.6 g/cm³.", "Measured on LiNbO3 (point group 3m, R3c): density 4.7 g/cm³ (single crystal).", "Measured on LiNbO3 (R3c): density 4.64 g/cm³ (298 K).", "Measured on LiNbO3 (hexagonal, R3c): formation enthalpy -1365.2 kJ/mol, or -2.8299 eV/atom (298 K).", "Measured on LiNbO3 (rhombohedral, R3c): formation enthalpy -1342 kJ/mol (powder, 298 K, oxide melt solution calorimetry with thermochemical cycle).", "Measured on LiNbO3 (R3c): smallest direct gap 3.8 eV (single crystal, optical absorption).", "Measured on LiNbO3 (R3c): smallest direct gap 4.3 eV (single crystal, 298 K, direct transition).", "Measured on LiNbO3 (R3c): volume 10.55 Å³/atom (diffraction).", "Measured on LiNbO3 (R3c): volume 10.63 Å³/atom (293 K, diffraction).", "Measured on LiNbO3 (R3c): volume 10.61 Å³/atom (293 K, diffraction)."], "structure": {"cell": {"a": 3.881, "b": 7.664, "c": 8.049}, "sites": [["Li", "2a", 0, 0, -0.0022], ["Li", "2a", 0, 0, 0.5], ["Nb", "4e", 0.5, 0.2438, 0.6594], ["O", "2b", 0.5, 0, 0.1682], ["O", "2b", 0.5, 0, 0.5712], ["O", "4d", 0, 0.2478, 0.6114], ["O", "4e", 0.5, 0.1931, 0.877]], "relaxed_in": "r²SCAN", "before_relaxation": {"source": "a calculated one from the Alexandria database", "space_group": "Amm2", "cell": {"a": 3.944, "b": 7.823, "c": 8.326}, "sites": [["Li", "2a", 0, 0, 0], ["Li", "2a", 0, 0, 0.4927], ["Nb", "4e", 0.5, 0.2444, 0.641], ["O", "2b", 0.5, 0, 0.1329], ["O", "2b", 0.5, 0, 0.5607], ["O", "4d", 0, 0.2482, 0.5933], ["O", "4e", 0.5, 0.2065, 0.8553]]}}, "notes_on_the_results": {"notes": ["Through its 8 O, Li1 shares faces with 2 Li and 4 Nb, and corners with 2 Li and 4 Nb. Through its 4 O, Li2 shares edges with 4 Nb, and corners with 4 Li (Li–O–Li 129 to 147°). Through its 6 O, Nb shares faces with 2 Li, edges with 2 Li, and corners with 2 Li and 6 Nb (Nb–O–Nb 138 to 176°).", "The strongest bonds, judged by their lengths, form a three-dimensional network, which would be layers without the Nb–O bonds of 2.32 Å or more.", "The crystal lies 81 meV per atom above another structure of this formula, a measured one (COD 2101175) in space group R3c. That structure has a formation energy of −2.797 eV per atom and 10.6 Å³ per atom, and is listed with 10 atoms in its primitive cell. On its own mesh of k-points, that structure's gap is 4.0 eV in r²SCAN.", "No moments survive from a start with parallel spins.", "The band gap is indirect, from the zone-boundary point k = (0.5, 0, 0) to Γ. The least direct gap lies at Γ. Here k is in the reciprocal axes of the conventional cell."]}, "run_times": {"relaxation_and_ground_state": ["The learned potential PET-MAD, first guess at the structure, which DFT may not use (10 atoms): 15 s on 4 vCPUs (AMD EPYC).", "r²SCAN single point, 2 runs (10 atoms): 8 s (72 k-points, spin-polarised) and 11 s (300 k-points) on 4 vCPUs (AMD EPYC).", "r²SCAN relaxation (10 atoms, 72 k-points, 9 steps): 10 s on 4 vCPUs (Intel Xeon).", "r²SCAN single point with band energies, 3 runs (10 atoms, 72 k-points): from 6 s (bands at 18 k-points) to 11 s (bands at 100 k-points) on 4 vCPUs (AMD EPYC), summing to 23 s.", "Together these used 4.5 vCPU-minutes."]}}